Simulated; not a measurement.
{"formula": "La2MnN3", "space_group": "Immm", "property": "magnetic ordering temperature, exchange couplings and magnons", "method": {"name": "r²SCAN linear response, with a classical Monte Carlo", "program": "The DFT code and UppASD 6.0.2", "known_error": "On insulators it came within a fifth of the measured ordering temperature for 10 of 16 in our first test, but within a quarter for only 3 of 11 in a second, where it gave 0.5 to 5 times the measured one."}, "notes": ["The spins are turned slightly, with all the electrons free to relax, and the energy is mapped on E = −Σ J e·e over pairs of unit vectors, so a positive J favours parallel spins.", "The magnons are from linear spin-wave theory without anisotropy.", "The response is on a k-mesh of 240 points, with 132 empty bands and a smearing of 0.05 eV.", "The Curie–Weiss temperature is much rougher than an ordering temperature, and can have the wrong sign where couplings compete.", "A coupling's neighbours are the number of such pairs that an atom of its first site has, on average.", "With the same couplings, quantum spins S would have mean-field and Curie–Weiss temperatures (S + 1)/S times as large as these classical ones.", "For Cr, Mn, Fe and Ni, r²SCAN's couplings are about 1.1 to 1.7 times too strong (judging by Alaei et al., arXiv:2504.15764). Classical spins order too low, which partly hides that in the temperature.", "The remaining notes are on the crystal's structure and ground state.", "r²SCAN can choose the wrong magnetic order, or give one to a crystal that really has none."], "caution": "Some of these results are doubtful; see the notes after them.", "values": {"neel_temperature_K": 299, "mean_field_temperature_K": 725, "curie_weiss_temperature_K": -754, "model_keeps_the_order": true, "magnon_bandwidth_meV": 103, "fastest_magnon_speed_km_per_s": 48, "slowest_magnon_speed_km_per_s": 2.5, "mean_spins_with_what_they_induce_μB": {"Mn": 3.79}, "chief_couplings": [{"pair": "Mn–Mn", "distance_Å": 3.62, "neighbours": 2, "spins": "opposed", "J_meV": -36.2}, {"pair": "Mn–Mn", "distance_Å": 3.91, "neighbours": 2, "spins": "opposed", "J_meV": -60.0}, {"pair": "Mn–Mn", "distance_Å": 5.33, "neighbours": 4, "spins": "parallel", "J_meV": -2.8}, {"pair": "Mn–Mn", "distance_Å": 6.98, "neighbours": 8, "spins": "half opposed", "J_meV": 0.42}]}, "structure": {"cell": {"a": 3.624, "b": 3.911, "c": 12.909}, "sites": [["La", "4i", 0, 0, 0.3507], ["Mn", "2a", 0, 0, 0], ["N", "2d", 0.5, 0, 0.5], ["N", "4i", 0, 0, 0.1571]], "relaxed_in": "r²SCAN", "starting_structure": "a guess, made by putting other elements into another crystal's structure, and relaxing or resizing it with learned potentials"}, "ground_state": {"method": "r²SCAN", "program": "dft", "energy_above_hull_meV_per_atom": 0, "magnetic_order": "antiferromagnetic"}, "notes_on_the_results": {"notes": ["In this calculation it is an insulator. That is judged on a k-mesh, between whose points so narrow a gap may close.", "All of one atom's couplings add up to: Mn +188 meV. In such a sum each counts as positive where it favours this order. The model fades them out between 7 and 14 Å, and each sum is of the faded ones, though the chief couplings are given whole. In the model, parallel spins lie 191 meV per spin above this order, with the structure held.", "This order isn't quite stable in the model, but cooling it in UppASD finds nothing that is lower by a thousandth of its energy.", "In one direction its order has next to no stiffness, since its layers or chains are hardly coupled or since couplings cancel, and a lone layer or chain of such spins never quite orders. So the Monte Carlo's figure is only an estimate: the temperature at which the order spreads across the finite sample that was simulated, or across one of its layers. Whether and where the real crystal orders would depend on its anisotropy and on quantum fluctuations, which are left out.", "The remaining notes are on the crystal's structure and ground state.", "Learned potentials relaxed some other structures of this formula and put them higher, and DFT didn't calculate them, so one may still be lower.", "Calculated moments can open a gap as narrow as this crystal's in one that is really a metal, as r²SCAN's do in TaSe₂, though a real gap may also be wider."]}, "run_times": {"this_property": ["r²SCAN single point (12 atoms, 90 k-points, spin-polarised, light settings): 13 s on 4 vCPUs (AMD EPYC).", "r²SCAN single point with exchange couplings (12 atoms, 240 k-points, spin-polarised): 6.3 min on 16 vCPUs (AMD EPYC).", "UppASD, classical Heisenberg Monte Carlo temperature scan with the model's ground state and spin waves (2 spins and 126 couplings per cell, supercells of some thousands of spins): 75 s on 16 vCPUs (AMD EPYC).", "Together these used 2.0 vCPU-hours."]}}